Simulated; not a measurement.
{"material": "amorphous Ti₀.₇La₀.₃O₁.₈₅ on GaN", "family": "amorphous insulators on GaN and silicon carbide", "design": {"channel": "GaN", "host": "Ti", "guest": "La", "share": 0.3, "nitrogen": 0}, "what": "one periodic stack of amorphous Ti₀.₇La₀.₃O₁.₈₅ and GaN(0001), with two interfaces", "formula": "Ga120La12Ti28H18N120O83", "method": "Quenched from the melt with the learned potential PET-MAD, and partly relaxed in r²SCAN with the channel's inner planes held. The barriers use this stack's line-up, HSE06 edges for the channel, and dielectric-dependent PBE0 edges for the vibrating glass. The channel is two mirrored halves, whose backs are capped with hydrogen and face each other across a gap.", "check_against_measurements": {"summary": "Barriers for holes were compared with 18 photoemission values from three groups, mostly of simple oxides on GaN. A change of insulator within one group's values was 0.63 eV off, against 1.03 eV for predicting no change, but among the metal oxides alone it was hardly better than predicting no change. Barriers for electrons failed the same check (1.6 eV off, no better than no change), and oxynitrides, the interface's own dipole and the other properties are unchecked.", "properties": {"barrier for holes": {"bar": "missed, with an error in a change of 0.63 eV, where 0.5 was allowed and predicting no change gives 1.03", "least_change_taken_as_resolved": "0.65 eV"}}, "failed": {"barrier for electrons": "an error in a change of 1.63 eV, against a bar of 0.50 and 1.60 for predicting no change"}}, "known_limit": "Against 12 measured cases on GaN and SiC, ten of this method's conduction edges were within about 0.8 eV, as often high as low. MgO's was about 3 eV too low, and that of an oxide of Al and Ti 1.5 eV too high. So a change in the barrier for electrons between insulators was no better than predicting none.", "caveats": ["By our own rule, a cell is partly crystallised if its cations' strongest Bragg peak is over half a perfect crystal's. Glassy ones have 0.15 to 0.4 of it, and some lie between.", "The hybrid's gaps of these glasses can miss those of real films by about 2 eV either way. Silica's is 9.9 eV against a measured 8.9 (Afanas'ev and Stesmans, 2000), and MgO's barriers on GaN are 2.3 eV for holes and 0.1 for electrons, against a measured 1.2 and 2.8 (Supardan and colleagues, 2019)."], "against_photoemission": "This very pair wasn't compared. In the check's TiO₂ on GaN, the insulator's conduction edge over the channel's valence edge is 0.53 eV above one group's measured value, and the barrier for holes is 0.34 eV above one group's measured value. This design may miss by another amount.", "quench_ps": 13.8, "partly_crystallised": false, "strongest_bragg_peak_of_the_cations": 0.224, "barriers_ev": {"electrons": 0.97, "holes": 0.849}, "r2scan_gap_at_one_k_point_ev": 1.785, "largest_force_left_ev_angstrom": 0.104, "structure_from_learned_potential": {"lattice_angstrom": [[9.567, 5.524, 0.0], [-9.567, 5.524, 0.0], [0.0, 0.0, 46.927]], "sites_fractional": [["Ga", 0.997, 0.5041, 0.6008], ["Ga", 0.1675, 0.8375, 0.597], ["Ga", 0.0033, 0.0025, 0.5966], ["Ga", 0.1657, 0.3355, 0.598], ["Ga", 0.3284, 0.6635, 0.598], ["Ga", 0.3348, 0.1694, 0.5948], ["Ga", 0.4972, 0.4997, 0.5956], ["Ga", 0.666, 0.8351, 0.591], ["Ga", 0.4998, 0.0045, 0.5999], ["Ga", 0.6639, 0.3329, 0.5965], ["Ga", 0.8399, 0.6746, 0.5996], ["Ga", 0.8305, 0.1704, 0.5978], ["N", 0.1646, 0.6676, 0.5849], ["N", 0.336, 0.002, 0.5838], ["N", 0.1664, 0.1707, 0.5831], ["N", 0.3312, 0.5009, 0.5832], ["N", 0.4971, 0.8341, 0.5852], ["N", 0.5008, 0.337, 0.5824], ["N", 0.6686, 0.6685, 0.5848], ["N", 0.8341, 0.0032, 0.5847], ["N", 0.664, 0.1661, 0.5832], ["N", 0.8311, 0.5037, 0.5853], ["N", 0.0013, 0.8366, 0.5828], ["N", 0.9988, 0.3374, 0.5856], ["Ga", 0.1656, 0.6661, 0.5431], ["Ga", 0.3339, 0.9999, 0.5424], ["Ga", 0.1668, 0.1677, 0.542], ["Ga", 0.3324, 0.4997, 0.5421], ["Ga", 0.4976, 0.8336, 0.5423], ["Ga", 0.5005, 0.3335, 0.5416], ["Ga", 0.6677, 0.6654, 0.542], ["Ga", 0.8354, 0.0023, 0.5419], ["Ga", 0.6658, 0.1662, 0.5424], ["Ga", 0.8336, 0.5007, 0.5433], ["Ga", 0.0002, 0.8335, 0.5421], ["Ga", 0.0002, 0.3348, 0.5433], ["N", 0.0, 0.5, 0.5289], ["N", 0.1667, 0.8333, 0.5289], ["N", 0.0, 0.0, 0.5289], ["N", 0.1667, 0.3333, 0.5289], ["N", 0.3333, 0.6667, 0.5289], ["N", 0.3333, 0.1667, 0.5289], ["N", 0.5, 0.5, 0.5289], ["N", 0.6667, 0.8333, 0.5289], ["N", 0.5, 0.0, 0.5289], ["N", 0.6667, 0.3333, 0.5289], ["N", 0.8333, 0.6667, 0.5289], ["N", 0.8333, 0.1667, 0.5289], ["Ga", 0.0, 0.5, 0.4872], ["Ga", 0.1667, 0.8333, 0.4872], ["Ga", 0.0, 0.0, 0.4872], ["Ga", 0.1667, 0.3333, 0.4872], ["Ga", 0.3333, 0.6667, 0.4872], ["Ga", 0.3333, 0.1667, 0.4872], ["Ga", 0.5, 0.5, 0.4872], ["Ga", 0.6667, 0.8333, 0.4872], ["Ga", 0.5, 0.0, 0.4872], ["Ga", 0.6667, 0.3333, 0.4872], ["Ga", 0.8333, 0.6667, 0.4872], ["Ga", 0.8333, 0.1667, 0.4872], ["N", 0.1667, 0.6667, 0.4736], ["N", 0.3333, 1.0, 0.4736], ["N", 0.1667, 0.1667, 0.4736], ["N", 0.3333, 0.5, 0.4736], ["N", 0.5, 0.8333, 0.4736], ["N", 0.5, 0.3333, 0.4736], ["N", 0.6667, 0.6667, 0.4736], ["N", 0.8333, 1.0, 0.4736], ["N", 0.6667, 0.1667, 0.4736], ["N", 0.8333, 0.5, 0.4736], ["N", 0.0, 0.8333, 0.4736], ["N", 1.0, 0.3333, 0.4736], ["Ga", 0.1667, 0.6667, 0.4319], ["Ga", 0.3333, 1.0, 0.4319], ["Ga", 0.1667, 0.1667, 0.4319], ["Ga", 0.3333, 0.5, 0.4319], ["Ga", 0.5, 0.8333, 0.4319], ["Ga", 0.5, 0.3333, 0.4319], ["Ga", 0.6667, 0.6667, 0.4319], ["Ga", 0.8333, 1.0, 0.4319], ["Ga", 0.6667, 0.1667, 0.4319], ["Ga", 0.8333, 0.5, 0.4319], ["Ga", 0.0, 0.8333, 0.4319], ["Ga", 1.0, 0.3333, 0.4319], ["N", 0.0, 0.5, 0.4182], ["N", 0.1667, 0.8333, 0.4182], ["N", 0.0, 0.0, 0.4182], ["N", 0.1667, 0.3333, 0.4182], ["N", 0.3333, 0.6667, 0.4182], ["N", 0.3333, 0.1667, 0.4182], ["N", 0.5, 0.5, 0.4182], ["N", 0.6667, 0.8333, 0.4182], ["N", 0.5, 0.0, 0.4182], ["N", 0.6667, 0.3333, 0.4182], ["N", 0.8333, 0.6667, 0.4182], ["N", 0.8333, 0.1667, 0.4182], ["Ga", 0.0, 0.5, 0.3765], ["Ga", 0.1667, 0.8333, 0.3765], ["Ga", 0.0, 0.0, 0.3765], ["Ga", 0.1667, 0.3333, 0.3765], ["Ga", 0.3333, 0.6667, 0.3765], ["Ga", 0.3333, 0.1667, 0.3765], ["Ga", 0.5, 0.5, 0.3765], ["Ga", 0.6667, 0.8333, 0.3765], ["Ga", 0.5, 0.0, 0.3765], ["Ga", 0.6667, 0.3333, 0.3765], ["Ga", 0.8333, 0.6667, 0.3765], ["Ga", 0.8333, 0.1667, 0.3765], ["N", 0.1667, 0.6667, 0.3629], ["N", 0.3333, 1.0, 0.3629], ["N", 0.1667, 0.1667, 0.3629], ["N", 0.3333, 0.5, 0.3629], ["N", 0.5, 0.8333, 0.3629], ["N", 0.5, 0.3333, 0.3629], ["N", 0.6667, 0.6667, 0.3629], ["N", 0.8333, 1.0, 0.3629], ["N", 0.6667, 0.1667, 0.3629], ["N", 0.8333, 0.5, 0.3629], ["N", 0.0, 0.8333, 0.3629], ["N", 1.0, 0.3333, 0.3629], ["H", 0.3333, 1.0, 0.3411], ["H", 0.1667, 0.1667, 0.3411], ["H", 0.3333, 0.5, 0.3411], ["H", 0.5, 0.8333, 0.3411], ["H", 0.6667, 0.6667, 0.3411], ["H", 0.6667, 0.1667, 0.3411], ["H", 0.8333, 0.5, 0.3411], ["H", 0.0, 0.8333, 0.3411], ["H", 1.0, 0.3333, 0.3411], ["Ga", 0.0034, 0.4991, 0.9997], ["Ga", 0.1669, 0.8301, 0.0006], ["Ga", 0.0048, 0.9995, 0.9996], ["Ga", 0.1625, 0.3308, 0.9988], ["Ga", 0.3339, 0.6651, 0.9999], ["Ga", 0.3397, 0.163, 0.0041], ["Ga", 0.4923, 0.4895, 0.9981], ["Ga", 0.6649, 0.8286, 0.9985], ["Ga", 0.4995, 0.9935, 0.0017], ["Ga", 0.6696, 0.3337, 0.9999], ["Ga", 0.8366, 0.6674, 0.0005], ["Ga", 0.8297, 0.1627, 0.9984], ["N", 0.1679, 0.6648, 0.014], ["N", 0.3325, 0.9918, 0.0151], ["N", 0.1706, 0.1672, 0.0134], ["N", 0.3303, 0.497, 0.0127], ["N", 0.5011, 0.8289, 0.0141], ["N", 0.5043, 0.3339, 0.0147], ["N", 0.6633, 0.6605, 0.012], ["N", 0.8338, 0.9957, 0.0119], ["N", 0.6645, 0.1641, 0.0137], ["N", 0.8363, 0.4997, 0.0128], ["N", 0.0021, 0.833, 0.0143], ["N", 0.9969, 0.3298, 0.0134], ["Ga", 0.1669, 0.6663, 0.0554], ["Ga", 0.3331, 0.9981, 0.0562], ["Ga", 0.1666, 0.1671, 0.0552], ["Ga", 0.333, 0.4994, 0.0547], ["Ga", 0.5003, 0.8324, 0.0555], ["Ga", 0.5016, 0.3347, 0.0558], ["Ga", 0.6657, 0.6657, 0.0544], ["Ga", 0.8332, 0.9994, 0.0544], ["Ga", 0.6669, 0.1668, 0.0552], ["Ga", 0.834, 0.4999, 0.055], ["Ga", 0.0005, 0.8336, 0.0555], ["Ga", 0.9996, 0.3328, 0.0548], ["N", 0.0, 0.5, 0.069], ["N", 0.1667, 0.8333, 0.069], ["N", 0.0, 0.0, 0.069], ["N", 0.1667, 0.3333, 0.069], ["N", 0.3333, 0.6667, 0.069], ["N", 0.3333, 0.1667, 0.069], ["N", 0.5, 0.5, 0.069], ["N", 0.6667, 0.8333, 0.069], ["N", 0.5, 0.0, 0.069], ["N", 0.6667, 0.3333, 0.069], ["N", 0.8333, 0.6667, 0.069], ["N", 0.8333, 0.1667, 0.069], ["Ga", 0.0, 0.5, 0.1107], ["Ga", 0.1667, 0.8333, 0.1107], ["Ga", 0.0, 0.0, 0.1107], ["Ga", 0.1667, 0.3333, 0.1107], ["Ga", 0.3333, 0.6667, 0.1107], ["Ga", 0.3333, 0.1667, 0.1107], ["Ga", 0.5, 0.5, 0.1107], ["Ga", 0.6667, 0.8333, 0.1107], ["Ga", 0.5, 0.0, 0.1107], ["Ga", 0.6667, 0.3333, 0.1107], ["Ga", 0.8333, 0.6667, 0.1107], ["Ga", 0.8333, 0.1667, 0.1107], ["N", 0.1667, 0.6667, 0.1243], ["N", 0.3333, 1.0, 0.1243], ["N", 0.1667, 0.1667, 0.1243], ["N", 0.3333, 0.5, 0.1243], ["N", 0.5, 0.8333, 0.1243], ["N", 0.5, 0.3333, 0.1243], ["N", 0.6667, 0.6667, 0.1243], ["N", 0.8333, 1.0, 0.1243], ["N", 0.6667, 0.1667, 0.1243], ["N", 0.8333, 0.5, 0.1243], ["N", 0.0, 0.8333, 0.1243], ["N", 1.0, 0.3333, 0.1243], ["Ga", 0.1667, 0.6667, 0.166], ["Ga", 0.3333, 1.0, 0.166], ["Ga", 0.1667, 0.1667, 0.166], ["Ga", 0.3333, 0.5, 0.166], ["Ga", 0.5, 0.8333, 0.166], ["Ga", 0.5, 0.3333, 0.166], ["Ga", 0.6667, 0.6667, 0.166], ["Ga", 0.8333, 1.0, 0.166], ["Ga", 0.6667, 0.1667, 0.166], ["Ga", 0.8333, 0.5, 0.166], ["Ga", 0.0, 0.8333, 0.166], ["Ga", 1.0, 0.3333, 0.166], ["N", 0.0, 0.5, 0.1797], ["N", 0.1667, 0.8333, 0.1797], ["N", 0.0, 0.0, 0.1797], ["N", 0.1667, 0.3333, 0.1797], ["N", 0.3333, 0.6667, 0.1797], ["N", 0.3333, 0.1667, 0.1797], ["N", 0.5, 0.5, 0.1797], ["N", 0.6667, 0.8333, 0.1797], ["N", 0.5, 0.0, 0.1797], ["N", 0.6667, 0.3333, 0.1797], ["N", 0.8333, 0.6667, 0.1797], ["N", 0.8333, 0.1667, 0.1797], ["Ga", 0.0, 0.5, 0.2214], ["Ga", 0.1667, 0.8333, 0.2214], ["Ga", 0.0, 0.0, 0.2214], ["Ga", 0.1667, 0.3333, 0.2214], ["Ga", 0.3333, 0.6667, 0.2214], ["Ga", 0.3333, 0.1667, 0.2214], ["Ga", 0.5, 0.5, 0.2214], ["Ga", 0.6667, 0.8333, 0.2214], ["Ga", 0.5, 0.0, 0.2214], ["Ga", 0.6667, 0.3333, 0.2214], ["Ga", 0.8333, 0.6667, 0.2214], ["Ga", 0.8333, 0.1667, 0.2214], ["N", 0.1667, 0.6667, 0.235], ["N", 0.3333, 1.0, 0.235], ["N", 0.1667, 0.1667, 0.235], ["N", 0.3333, 0.5, 0.235], ["N", 0.5, 0.8333, 0.235], ["N", 0.5, 0.3333, 0.235], ["N", 0.6667, 0.6667, 0.235], ["N", 0.8333, 1.0, 0.235], ["N", 0.6667, 0.1667, 0.235], ["N", 0.8333, 0.5, 0.235], ["N", 0.0, 0.8333, 0.235], ["N", 1.0, 0.3333, 0.235], ["H", 0.3333, 1.0, 0.2568], ["H", 0.1667, 0.1667, 0.2568], ["H", 0.3333, 0.5, 0.2568], ["H", 0.5, 0.8333, 0.2568], ["H", 0.6667, 0.6667, 0.2568], ["H", 0.6667, 0.1667, 0.2568], ["H", 0.8333, 0.5, 0.2568], ["H", 0.0, 0.8333, 0.2568], ["H", 1.0, 0.3333, 0.2568], ["O", 0.9395, 0.5036, 0.8607], ["O", 0.4669, 0.4546, 0.9594], ["O", 0.707, 0.2323, 0.733], ["O", 0.1669, 0.8573, 0.6357], ["Ti", 0.7073, 0.038, 0.8776], ["O", 0.3465, 0.3045, 0.8502], ["Ti", 0.182, 0.2565, 0.8678], ["Ti", 0.0312, 0.8552, 0.6568], ["O", 0.2875, 0.3958, 0.8975], ["O", 0.3684, 0.6268, 0.8601], ["O", 0.5286, 0.7218, 0.8109], ["O", 0.795, 0.1644, 0.6359], ["O", 0.0982, 0.336, 0.8492], ["O", 0.851, 0.5423, 0.7114], ["Ti", 0.9977, 0.6368, 0.7784], ["O", 0.095, 0.9509, 0.7325], ["Ti", 0.1929, 0.1737, 0.6544], ["Ti", 0.0177, 0.6802, 0.8758], ["O", 0.622, 0.2945, 0.6346], ["O", 0.1378, 0.9709, 0.909], ["O", 0.0727, 0.4746, 0.6921], ["O", 0.8274, 0.2466, 0.816], ["O", 0.9295, 0.7152, 0.7559], ["La", 0.5766, 0.128, 0.8124], ["Ti", 0.5011, 0.8362, 0.9379], ["O", 0.5191, 0.2163, 0.6868], ["O", 0.8404, 0.2268, 0.8761], ["Ti", 0.0077, 0.8388, 0.9407], ["La", 0.4859, 0.4667, 0.7829], ["Ti", 0.1094, 0.9059, 0.8317], ["O", 0.87, 0.8055, 0.6971], ["O", 0.2176, 0.4187, 0.7295], ["O", 0.1811, 0.3358, 0.6377], ["Ti", 0.7474, 0.0976, 0.7196], ["O", 0.4864, 0.4929, 0.635], ["O", 0.0287, 0.6912, 0.9143], ["Ti", 0.986, 0.7749, 0.7175], ["O", 0.1532, 0.8117, 0.9604], ["O", 0.5039, 0.9997, 0.6391], ["La", 0.3899, 0.8278, 0.6782], ["Ti", 0.3277, 0.5825, 0.8968], ["O", 0.0372, 0.5174, 0.9603], ["O", 0.6076, 0.5171, 0.8266], ["O", 0.3818, 0.7353, 0.7312], ["O", 0.6254, 0.8054, 0.9591], ["O", 0.6088, 0.676, 0.7579], ["O", 0.1879, 0.7804, 0.8601], ["O", 0.4471, 0.6337, 0.6831], ["La", 0.2912, 0.6863, 0.8198], ["O", 0.5631, 0.4035, 0.7335], ["O", 0.6004, 0.9967, 0.9094], ["O", 0.6035, 0.5112, 0.8827], ["O", 0.3392, 0.1894, 0.6339], ["Ti", 0.2944, 0.1193, 0.792], ["O", 0.3348, 0.6942, 0.9602], ["La", 0.2559, 0.2199, 0.9361], ["O", 0.469, 0.2595, 0.802], ["Ti", 0.9503, 0.5163, 0.6768], ["Ti", 0.9307, 0.3615, 0.7845], ["O", 0.377, 0.1489, 0.966], ["O", 0.0411, 0.7365, 0.8107], ["O", 0.4586, 0.1757, 0.9134], ["Ti", 0.6671, 0.1653, 0.6582], ["O", 0.3126, 0.5462, 0.782], ["O", 0.0605, 0.485, 0.8088], ["O", 0.0516, 0.1555, 0.9002], ["Ti", 0.3676, 0.8828, 0.7521], ["O", 0.9499, 0.2373, 0.7601], ["O", 0.2112, 0.7316, 0.7693], ["O", 0.8374, 0.4566, 0.7807], ["O", 0.7897, 0.332, 0.6796], ["O", 0.0963, 0.9999, 0.801], ["O", 0.5097, 0.6951, 0.9104], ["O", 0.3371, 0.3275, 0.678], ["O", 0.1492, 0.5356, 0.9094], ["O", 0.6343, 0.0263, 0.6876], ["O", 0.0655, 0.7361, 0.685], ["O", 0.0469, 0.4953, 0.7502], ["Ti", 0.5376, 0.3794, 0.8542], ["O", 0.3366, 0.7914, 0.9129], ["La", 0.9676, 0.3064, 0.93], ["O", 0.8698, 0.8244, 0.914], ["O", 0.2572, 0.2194, 0.7665], ["La", 0.6478, 0.6038, 0.9322], ["La", 0.9704, 0.0305, 0.7624], ["O", 0.6653, 0.3269, 0.9597], ["Ti", 0.5271, 0.162, 0.9469], ["O", 0.8769, 0.7333, 0.6369], ["La", 0.3834, 0.9871, 0.8827], ["Ti", 0.1681, 0.6686, 0.9388], ["Ti", 0.6262, 0.8273, 0.7789], ["La", 0.3199, 0.1422, 0.7207], ["O", 0.3253, 0.6381, 0.6369], ["O", 0.7911, 0.9162, 0.7946], ["O", 0.1097, 0.0597, 0.8562], ["Ti", 0.9403, 0.351, 0.847], ["O", 0.3627, 0.9485, 0.7162], ["O", 0.5034, 0.9875, 0.961], ["O", 0.3552, 0.0383, 0.7666], ["O", 0.7976, 0.9422, 0.8721], ["O", 0.7225, 0.9518, 0.741], ["O", 0.9789, 0.5207, 0.639], ["Ti", 0.5104, 0.3358, 0.6606], ["La", 0.6343, 0.647, 0.71], ["Ti", 0.6857, 0.3708, 0.7126], ["O", 0.8192, 0.1676, 0.9601], ["O", 0.1408, 0.3095, 0.9598], ["Ti", 0.2503, 0.5806, 0.7506], ["O", 0.0321, 0.0214, 0.6354], ["O", 0.6396, 0.483, 0.6788], ["Ti", 0.9891, 0.9673, 0.8889], ["O", 0.8557, 0.6945, 0.9613], ["O", 0.9301, 0.1777, 0.7068], ["O", 0.5091, 0.9177, 0.7785], ["O", 0.3018, 0.9965, 0.8266], ["O", 0.1632, 0.0388, 0.6797], ["La", 0.6319, 0.7102, 0.8535], ["O", 0.0454, 0.9968, 0.9609], ["Ti", 0.3522, 0.5031, 0.6561], ["O", 0.9544, 0.7957, 0.8611], ["O", 0.571, 0.2339, 0.8545], ["O", 0.5671, 0.9747, 0.8512], ["Ti", 0.037, 0.353, 0.7234]]}, "structure_after_r2scan": {"lattice_angstrom": [[9.567, 5.524, 0.0], [-9.567, 5.524, 0.0], [0.0, 0.0, 46.927]], "sites_fractional": [["Ga", 0.9964, 0.5031, 0.6019], ["Ga", 0.1686, 0.8356, 0.5971], ["Ga", 0.003, 0.0011, 0.5963], ["Ga", 0.1643, 0.3335, 0.5979], ["Ga", 0.3281, 0.6621, 0.5977], ["Ga", 0.334, 0.1681, 0.595], ["Ga", 0.4972, 0.4985, 0.5962], ["Ga", 0.666, 0.8344, 0.5915], ["Ga", 0.4996, 0.0031, 0.5998], ["Ga", 0.6635, 0.3314, 0.5969], ["Ga", 0.8397, 0.6739, 0.5998], ["Ga", 0.8301, 0.1692, 0.5984], ["N", 0.1635, 0.6653, 0.5849], ["N", 0.3357, 0.0012, 0.5838], ["N", 0.1666, 0.1699, 0.5829], ["N", 0.3312, 0.499, 0.5832], ["N", 0.4971, 0.833, 0.585], ["N", 0.5005, 0.3357, 0.5827], ["N", 0.6682, 0.6676, 0.5849], ["N", 0.8339, 0.0025, 0.5846], ["N", 0.6642, 0.1652, 0.5834], ["N", 0.8311, 0.5026, 0.5857], ["N", 0.0025, 0.8355, 0.5829], ["N", 0.9979, 0.3367, 0.5858], ["Ga", 0.1651, 0.6657, 0.5432], ["Ga", 0.3338, 0.9998, 0.5425], ["Ga", 0.167, 0.1678, 0.542], ["Ga", 0.3325, 0.4994, 0.5423], ["Ga", 0.4977, 0.8336, 0.5424], ["Ga", 0.5005, 0.3335, 0.5418], ["Ga", 0.6676, 0.6652, 0.5422], ["Ga", 0.8352, 0.0024, 0.5421], ["Ga", 0.6659, 0.1662, 0.5426], ["Ga", 0.8338, 0.5006, 0.5436], ["Ga", 0.0005, 0.8332, 0.5422], ["Ga", 1.0, 0.3349, 0.5436], ["N", 0.0, 0.5, 0.5289], ["N", 0.1667, 0.8333, 0.5289], ["N", 0.0, 0.0, 0.5289], ["N", 0.1667, 0.3333, 0.5289], ["N", 0.3333, 0.6667, 0.5289], ["N", 0.3333, 0.1667, 0.5289], ["N", 0.5, 0.5, 0.5289], ["N", 0.6667, 0.8333, 0.5289], ["N", 0.5, 0.0, 0.5289], ["N", 0.6667, 0.3333, 0.5289], ["N", 0.8333, 0.6667, 0.5289], ["N", 0.8333, 0.1667, 0.5289], ["Ga", 0.0, 0.5, 0.4872], ["Ga", 0.1667, 0.8333, 0.4872], ["Ga", 0.0, 0.0, 0.4872], ["Ga", 0.1667, 0.3333, 0.4872], ["Ga", 0.3333, 0.6667, 0.4872], ["Ga", 0.3333, 0.1667, 0.4872], ["Ga", 0.5, 0.5, 0.4872], ["Ga", 0.6667, 0.8333, 0.4872], ["Ga", 0.5, 0.0, 0.4872], ["Ga", 0.6667, 0.3333, 0.4872], ["Ga", 0.8333, 0.6667, 0.4872], ["Ga", 0.8333, 0.1667, 0.4872], ["N", 0.1667, 0.6667, 0.4736], ["N", 0.3333, 1.0, 0.4736], ["N", 0.1667, 0.1667, 0.4736], ["N", 0.3333, 0.5, 0.4736], ["N", 0.5, 0.8333, 0.4736], ["N", 0.5, 0.3333, 0.4736], ["N", 0.6667, 0.6667, 0.4736], ["N", 0.8333, 1.0, 0.4736], ["N", 0.6667, 0.1667, 0.4736], ["N", 0.8333, 0.5, 0.4736], ["N", 0.0, 0.8333, 0.4736], ["N", 1.0, 0.3333, 0.4736], ["Ga", 0.1667, 0.6667, 0.4319], ["Ga", 0.3333, 1.0, 0.4319], ["Ga", 0.1667, 0.1667, 0.4319], ["Ga", 0.3333, 0.5, 0.4319], ["Ga", 0.5, 0.8333, 0.4319], ["Ga", 0.5, 0.3333, 0.4319], ["Ga", 0.6667, 0.6667, 0.4319], ["Ga", 0.8333, 1.0, 0.4319], ["Ga", 0.6667, 0.1667, 0.4319], ["Ga", 0.8333, 0.5, 0.4319], ["Ga", 0.0, 0.8333, 0.4319], ["Ga", 1.0, 0.3333, 0.4319], ["N", 0.0, 0.5, 0.4182], ["N", 0.1667, 0.8333, 0.4182], ["N", 0.0, 0.0, 0.4182], ["N", 0.1667, 0.3333, 0.4182], ["N", 0.3333, 0.6667, 0.4182], ["N", 0.3333, 0.1667, 0.4182], ["N", 0.5, 0.5, 0.4182], ["N", 0.6667, 0.8333, 0.4182], ["N", 0.5, 0.0, 0.4182], ["N", 0.6667, 0.3333, 0.4182], ["N", 0.8333, 0.6667, 0.4182], ["N", 0.8333, 0.1667, 0.4182], ["Ga", 0.0, 0.5, 0.3765], ["Ga", 0.1667, 0.8333, 0.3765], ["Ga", 0.0, 0.0, 0.3765], ["Ga", 0.1667, 0.3333, 0.3765], ["Ga", 0.3333, 0.6667, 0.3765], ["Ga", 0.3333, 0.1667, 0.3765], ["Ga", 0.5, 0.5, 0.3765], ["Ga", 0.6667, 0.8333, 0.3765], ["Ga", 0.5, 0.0, 0.3765], ["Ga", 0.6667, 0.3333, 0.3765], ["Ga", 0.8333, 0.6667, 0.3765], ["Ga", 0.8333, 0.1667, 0.3765], ["N", 0.1667, 0.6667, 0.3629], ["N", 0.3333, 1.0, 0.3629], ["N", 0.1667, 0.1667, 0.3629], ["N", 0.3333, 0.5, 0.3629], ["N", 0.5, 0.8333, 0.3629], ["N", 0.5, 0.3333, 0.3629], ["N", 0.6667, 0.6667, 0.3629], ["N", 0.8333, 1.0, 0.3629], ["N", 0.6667, 0.1667, 0.3629], ["N", 0.8333, 0.5, 0.3629], ["N", 0.0, 0.8333, 0.3629], ["N", 1.0, 0.3333, 0.3629], ["H", 0.3333, 1.0, 0.3411], ["H", 0.1667, 0.1667, 0.3411], ["H", 0.3333, 0.5, 0.3411], ["H", 0.5, 0.8333, 0.3411], ["H", 0.6667, 0.6667, 0.3411], ["H", 0.6667, 0.1667, 0.3411], ["H", 0.8333, 0.5, 0.3411], ["H", 0.0, 0.8333, 0.3411], ["H", 1.0, 0.3333, 0.3411], ["Ga", 0.004, 0.5006, 0.9995], ["Ga", 0.1659, 0.8307, 0.0014], ["Ga", 0.0046, 0.0006, 0.0002], ["Ga", 0.1636, 0.3326, 0.9989], ["Ga", 0.334, 0.6674, 0.0006], ["Ga", 0.3394, 0.1644, 0.0046], ["Ga", 0.4949, 0.4925, 0.9979], ["Ga", 0.6643, 0.8307, 0.9984], ["Ga", 0.501, 0.9963, 0.0022], ["Ga", 0.6697, 0.3347, 0.0005], ["Ga", 0.8356, 0.669, 0.0003], ["Ga", 0.8314, 0.1652, 0.9988], ["N", 0.1677, 0.6657, 0.0145], ["N", 0.3329, 0.9932, 0.0153], ["N", 0.1707, 0.1685, 0.0137], ["N", 0.3319, 0.4989, 0.0127], ["N", 0.5017, 0.8312, 0.0145], ["N", 0.5045, 0.3354, 0.0149], ["N", 0.6638, 0.6632, 0.0123], ["N", 0.8339, 0.9971, 0.0121], ["N", 0.6663, 0.1661, 0.0143], ["N", 0.8369, 0.5018, 0.0128], ["N", 0.0013, 0.8336, 0.0147], ["N", 0.9986, 0.332, 0.0136], ["Ga", 0.1667, 0.6662, 0.0555], ["Ga", 0.3331, 0.9982, 0.0563], ["Ga", 0.1665, 0.1674, 0.0553], ["Ga", 0.3332, 0.4996, 0.0545], ["Ga", 0.5004, 0.8328, 0.0556], ["Ga", 0.5017, 0.3352, 0.0558], ["Ga", 0.6657, 0.6661, 0.0543], ["Ga", 0.8329, 0.9995, 0.0544], ["Ga", 0.6672, 0.1671, 0.0554], ["Ga", 0.8343, 0.5004, 0.0548], ["Ga", 0.0001, 0.8334, 0.0556], ["Ga", 0.9998, 0.3332, 0.0548], ["N", 0.0, 0.5, 0.069], ["N", 0.1667, 0.8333, 0.069], ["N", 0.0, 0.0, 0.069], ["N", 0.1667, 0.3333, 0.069], ["N", 0.3333, 0.6667, 0.069], ["N", 0.3333, 0.1667, 0.069], ["N", 0.5, 0.5, 0.069], ["N", 0.6667, 0.8333, 0.069], ["N", 0.5, 0.0, 0.069], ["N", 0.6667, 0.3333, 0.069], ["N", 0.8333, 0.6667, 0.069], ["N", 0.8333, 0.1667, 0.069], ["Ga", 0.0, 0.5, 0.1107], ["Ga", 0.1667, 0.8333, 0.1107], ["Ga", 0.0, 0.0, 0.1107], ["Ga", 0.1667, 0.3333, 0.1107], ["Ga", 0.3333, 0.6667, 0.1107], ["Ga", 0.3333, 0.1667, 0.1107], ["Ga", 0.5, 0.5, 0.1107], ["Ga", 0.6667, 0.8333, 0.1107], ["Ga", 0.5, 0.0, 0.1107], ["Ga", 0.6667, 0.3333, 0.1107], ["Ga", 0.8333, 0.6667, 0.1107], ["Ga", 0.8333, 0.1667, 0.1107], ["N", 0.1667, 0.6667, 0.1243], ["N", 0.3333, 1.0, 0.1243], ["N", 0.1667, 0.1667, 0.1243], ["N", 0.3333, 0.5, 0.1243], ["N", 0.5, 0.8333, 0.1243], ["N", 0.5, 0.3333, 0.1243], ["N", 0.6667, 0.6667, 0.1243], ["N", 0.8333, 1.0, 0.1243], ["N", 0.6667, 0.1667, 0.1243], ["N", 0.8333, 0.5, 0.1243], ["N", 0.0, 0.8333, 0.1243], ["N", 1.0, 0.3333, 0.1243], ["Ga", 0.1667, 0.6667, 0.166], ["Ga", 0.3333, 1.0, 0.166], ["Ga", 0.1667, 0.1667, 0.166], ["Ga", 0.3333, 0.5, 0.166], ["Ga", 0.5, 0.8333, 0.166], ["Ga", 0.5, 0.3333, 0.166], ["Ga", 0.6667, 0.6667, 0.166], ["Ga", 0.8333, 1.0, 0.166], ["Ga", 0.6667, 0.1667, 0.166], ["Ga", 0.8333, 0.5, 0.166], ["Ga", 0.0, 0.8333, 0.166], ["Ga", 1.0, 0.3333, 0.166], ["N", 0.0, 0.5, 0.1797], ["N", 0.1667, 0.8333, 0.1797], ["N", 0.0, 0.0, 0.1797], ["N", 0.1667, 0.3333, 0.1797], ["N", 0.3333, 0.6667, 0.1797], ["N", 0.3333, 0.1667, 0.1797], ["N", 0.5, 0.5, 0.1797], ["N", 0.6667, 0.8333, 0.1797], ["N", 0.5, 0.0, 0.1797], ["N", 0.6667, 0.3333, 0.1797], ["N", 0.8333, 0.6667, 0.1797], ["N", 0.8333, 0.1667, 0.1797], ["Ga", 0.0, 0.5, 0.2214], ["Ga", 0.1667, 0.8333, 0.2214], ["Ga", 0.0, 0.0, 0.2214], ["Ga", 0.1667, 0.3333, 0.2214], ["Ga", 0.3333, 0.6667, 0.2214], ["Ga", 0.3333, 0.1667, 0.2214], ["Ga", 0.5, 0.5, 0.2214], ["Ga", 0.6667, 0.8333, 0.2214], ["Ga", 0.5, 0.0, 0.2214], ["Ga", 0.6667, 0.3333, 0.2214], ["Ga", 0.8333, 0.6667, 0.2214], ["Ga", 0.8333, 0.1667, 0.2214], ["N", 0.1667, 0.6667, 0.235], ["N", 0.3333, 1.0, 0.235], ["N", 0.1667, 0.1667, 0.235], ["N", 0.3333, 0.5, 0.235], ["N", 0.5, 0.8333, 0.235], ["N", 0.5, 0.3333, 0.235], ["N", 0.6667, 0.6667, 0.235], ["N", 0.8333, 1.0, 0.235], ["N", 0.6667, 0.1667, 0.235], ["N", 0.8333, 0.5, 0.235], ["N", 0.0, 0.8333, 0.235], ["N", 1.0, 0.3333, 0.235], ["H", 0.3333, 1.0, 0.2568], ["H", 0.1667, 0.1667, 0.2568], ["H", 0.3333, 0.5, 0.2568], ["H", 0.5, 0.8333, 0.2568], ["H", 0.6667, 0.6667, 0.2568], ["H", 0.6667, 0.1667, 0.2568], ["H", 0.8333, 0.5, 0.2568], ["H", 0.0, 0.8333, 0.2568], ["H", 1.0, 0.3333, 0.2568], ["O", 0.9408, 0.5049, 0.8643], ["O", 0.4784, 0.4651, 0.9593], ["O", 0.7038, 0.2239, 0.7338], ["O", 0.1758, 0.8479, 0.6362], ["Ti", 0.7057, 0.0386, 0.8774], ["O", 0.3533, 0.3457, 0.8433], ["Ti", 0.1943, 0.2581, 0.8658], ["Ti", 0.0385, 0.8512, 0.6555], ["O", 0.3008, 0.3849, 0.8959], ["O", 0.3366, 0.6232, 0.8597], ["O", 0.5227, 0.711, 0.8127], ["O", 0.7953, 0.1593, 0.6365], ["O", 0.0849, 0.318, 0.8516], ["O", 0.8402, 0.5298, 0.7135], ["Ti", 0.9877, 0.6281, 0.7785], ["O", 0.0779, 0.9414, 0.7325], ["Ti", 0.1894, 0.1695, 0.6542], ["Ti", 0.0146, 0.6832, 0.877], ["O", 0.621, 0.2903, 0.6348], ["O", 0.1379, 0.9708, 0.9107], ["O", 0.0581, 0.4723, 0.6958], ["O", 0.821, 0.2428, 0.8192], ["O", 0.9129, 0.7086, 0.7585], ["La", 0.5694, 0.1325, 0.8126], ["Ti", 0.495, 0.8421, 0.9378], ["O", 0.5116, 0.2052, 0.6863], ["O", 0.8343, 0.2281, 0.8788], ["Ti", 0.0068, 0.8413, 0.9415], ["La", 0.4505, 0.4552, 0.7882], ["Ti", 0.1148, 0.8985, 0.8317], ["O", 0.8226, 0.7886, 0.7073], ["O", 0.2089, 0.4163, 0.7315], ["O", 0.1765, 0.3303, 0.6375], ["Ti", 0.7372, 0.0877, 0.7202], ["O", 0.4843, 0.4885, 0.6355], ["O", 0.0244, 0.6884, 0.9152], ["Ti", 0.9566, 0.7638, 0.7199], ["O", 0.1454, 0.81, 0.9619], ["O", 0.5028, 0.9964, 0.6389], ["La", 0.3856, 0.8241, 0.677], ["Ti", 0.3262, 0.5669, 0.8948], ["O", 0.0388, 0.5191, 0.9606], ["O", 0.624, 0.5131, 0.823], ["O", 0.3859, 0.7335, 0.7324], ["O", 0.6221, 0.8115, 0.9594], ["O", 0.5821, 0.6582, 0.7604], ["O", 0.1846, 0.7906, 0.8615], ["O", 0.4241, 0.6189, 0.6837], ["La", 0.2981, 0.7116, 0.8205], ["O", 0.5469, 0.3824, 0.7336], ["O", 0.6009, 0.9967, 0.9095], ["O", 0.6148, 0.5405, 0.879], ["O", 0.336, 0.1831, 0.634], ["Ti", 0.2823, 0.1045, 0.7896], ["O", 0.3332, 0.7018, 0.9616], ["La", 0.2541, 0.2164, 0.9358], ["O", 0.4463, 0.2477, 0.8014], ["Ti", 0.9387, 0.5087, 0.6782], ["Ti", 0.9312, 0.3578, 0.7886], ["O", 0.3757, 0.1511, 0.9666], ["O", 0.0442, 0.7284, 0.8116], ["O", 0.457, 0.184, 0.9139], ["Ti", 0.6643, 0.1584, 0.6581], ["O", 0.2961, 0.5517, 0.7836], ["O", 0.0566, 0.4754, 0.8134], ["O", 0.0569, 0.1571, 0.8996], ["Ti", 0.3632, 0.8775, 0.751], ["O", 0.958, 0.2376, 0.7643], ["O", 0.2011, 0.7339, 0.7666], ["O", 0.8347, 0.4521, 0.7842], ["O", 0.7826, 0.3228, 0.6802], ["O", 0.0886, 0.9915, 0.8022], ["O", 0.4897, 0.6971, 0.912], ["O", 0.3318, 0.3197, 0.6781], ["O", 0.1659, 0.5418, 0.9113], ["O", 0.6283, 0.0182, 0.6876], ["O", 0.0352, 0.7312, 0.6852], ["O", 0.0369, 0.491, 0.7533], ["Ti", 0.5383, 0.397, 0.853], ["O", 0.3304, 0.8229, 0.9174], ["La", 0.9713, 0.311, 0.9302], ["O", 0.8738, 0.8335, 0.9138], ["O", 0.2356, 0.2009, 0.7651], ["La", 0.6459, 0.6227, 0.9308], ["La", 0.9583, 0.0192, 0.7632], ["O", 0.6645, 0.3249, 0.9608], ["Ti", 0.5252, 0.165, 0.9473], ["O", 0.8771, 0.7322, 0.6369], ["La", 0.3839, 0.999, 0.8828], ["Ti", 0.1734, 0.677, 0.9396], ["Ti", 0.6111, 0.8148, 0.7802], ["La", 0.3084, 0.132, 0.72], ["O", 0.3246, 0.6357, 0.6363], ["O", 0.7785, 0.8853, 0.7972], ["O", 0.1434, 0.0657, 0.858], ["Ti", 0.9391, 0.3512, 0.8493], ["O", 0.3478, 0.9345, 0.7146], ["O", 0.5094, 0.9965, 0.9622], ["O", 0.3595, 0.0395, 0.7639], ["O", 0.8047, 0.9504, 0.8712], ["O", 0.709, 0.9543, 0.7457], ["O", 0.9794, 0.5166, 0.6403], ["Ti", 0.5066, 0.3273, 0.6606], ["La", 0.5942, 0.6128, 0.7132], ["Ti", 0.6753, 0.3597, 0.7131], ["O", 0.8271, 0.1735, 0.9606], ["O", 0.146, 0.3125, 0.96], ["Ti", 0.2418, 0.5815, 0.7511], ["O", 0.034, 0.018, 0.6346], ["O", 0.6341, 0.4716, 0.6799], ["Ti", 0.9965, 0.9741, 0.8892], ["O", 0.8489, 0.6989, 0.9613], ["O", 0.9239, 0.1685, 0.711], ["O", 0.4892, 0.901, 0.7821], ["O", 0.3043, 0.98, 0.8229], ["O", 0.1522, 0.0292, 0.6791], ["La", 0.7027, 0.7385, 0.8433], ["O", 0.044, 0.9974, 0.9618], ["Ti", 0.3447, 0.4966, 0.6552], ["O", 0.9521, 0.8, 0.86], ["O", 0.5527, 0.2399, 0.8547], ["O", 0.5647, 0.9858, 0.8512], ["Ti", 0.0261, 0.3458, 0.7273]]}, "definitions": "The barrier for holes is the channel's valence edge less the insulator's, and that for electrons is the insulator's conduction edge less the channel's. By our own rule, the glass's valence edge passes over one filled level for every 20 anions, which in oxides usually puts it 0.2 to 0.7 eV under the highest, and with nitrogen can put it further. Its conduction edge passes over up to as many empty levels that are spread over fewer than ten atoms.", "run_times": ["r²SCAN and HSE06 on the channel's crystal (4 atoms): 11 s on 16 vCPUs (Intel Xeon).", "melt, quench and vibrations of the glass with PET-MAD, 6 runs (97 atoms): 1,391 to 2,574 s each on 4 vCPUs (AMD EPYC, Intel Xeon).", "r²SCAN relaxation of the glass in the DFT code, 6 runs (97 atoms): 139 to 538 s each on 16 vCPUs (AMD EPYC, Intel Xeon).", "levels of the glass in the DFT code, once with HSE06 and twice with dielectric-dependent PBE0, 6 runs (97 atoms): 231 to 970 s each on 16 vCPUs (AMD EPYC, Intel Xeon).", "melt and quench of the insulator on the channel with PET-MAD, 10 runs (291 atoms): 778 to 7,437 s each on 16 vCPUs (AMD EPYC, Intel Xeon).", "r²SCAN relaxation of the stack in the DFT code, 10 runs (381 atoms): 522 to 970 s each on 16 vCPUs (AMD EPYC, Intel Xeon)."]}